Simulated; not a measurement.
{"formula": "CaSn2N2", "space_group": "R-3m", "property": "relaxed structure and formation energy", "method": {"name": "r²SCAN+rVV10", "program": "dft", "known_error": "On layered crystals in our tests, it missed measured formation enthalpies by 0.08 eV per atom and volumes by 1.9% on average. Its competing phases and elements may have used any of our builds. Put on one zero, their energies agreed within 0.13 meV per atom in nine of ten, but about one magnetic run in fifty ended in another state."}, "notes": ["A learned potential took the relaxation's first steps, and DFT finished it. No distortion of lower symmetry was looked for, except any that an order of spins or orbitals brings, so the crystal may be unstable against one.", "The values with spin–orbit coupling rest on a further run, with no atom moved. All the others leave it out.", "The hull is built from a list of measured and predicted phases of these elements, in the same method. Most of those were relaxed by a learned potential and then loosely by DFT, which in a few left the potential's cell as it was.", "The formation energy is relative to fcc Ca, grey Sn and N₂ molecules.", "The gap in r²SCAN+rVV10 is typically 20 to 30% too narrow, by our tests."], "values": {"formation_energy_eV_per_atom": -0.461, "energy_above_hull_meV_per_atom": 98, "cohesive_energy_eV_per_atom": 4.21, "band_gap_eV": 1.46, "gap_is_direct": false, "least_direct_gap_eV": 1.6, "density_g_per_cm3": 5.56, "volume_Å3_per_atom": 18.26, "magnetic_order": "none", "formation_energy_with_spin_orbit_eV_per_atom": -0.454, "band_gap_with_spin_orbit_eV": 1.46, "least_direct_gap_with_spin_orbit_eV": 1.6, "dimensions_of_bonding": 2, "is_polar": false, "nearest_neighbours_Å": {"Sn–N": 2.29, "Ca–N": 2.46}, "neighbours": {"Ca": "6 N at 2.46 Å, 6 Ca at 3.34 Å and 6 Sn at 3.37 Å [CaN₆ octahedron, angles 86 to 94°]", "Sn": "3 N at 2.29 Å, 6 Sn at 3.34 Å and 3 Ca at 3.37 Å", "N": "3 Sn at 2.29 Å and 3 Ca at 2.46 Å"}, "lowest_mixture_of_other_formulas": [{"formula": "CaSnN2", "space_group": "R-3m", "share_of_atoms": 0.8, "formation_energy_eV_per_atom": -0.699, "structure_is_from": "Alexandria"}, {"formula": "Sn", "share_of_atoms": 0.2}], "energy_above_that_mixture_meV_per_atom": 98}, "structure": {"cell": {"a": 3.344, "c": 28.279}, "sites": [["Ca", "3a", 0, 0, 0], ["Sn", "6c", 0, 0, 0.2356], ["N", "6c", 0, 0, 0.3873]], "relaxed_in": "r²SCAN+rVV10", "before_relaxation": {"source": "a calculated one from the Alexandria database", "space_group": "R-3m", "cell": {"a": 3.394, "c": 28.638}, "sites": [["Ca", "3a", 0, 0, 0], ["Sn", "6c", 0, 0, 0.2359], ["N", "6c", 0, 0, 0.3868]]}}, "notes_on_the_results": {"notes": ["Through its 6 N, Ca shares edges with 6 Ca and 6 Sn, and corners with 6 Sn. Through its 3 N, Sn shares edges with 3 Ca, and corners with 3 Ca and 6 Sn (Sn–N–Sn 94°).", "The strongest bonds, judged by their lengths, form layers, and the shortest contact between those is Sn–Sn at 4.35 Å.", "Another structure of this formula, one from the Materials Project in space group P-4m2, lies 290 meV per atom above the crystal.", "The relaxed crystal is itself among the listed phases, one from Alexandria.", "No moments survive from a start with parallel spins.", "The band gap is indirect, from Γ to the zone-boundary point k = (0.5, 0, 0.5). The least direct gap lies at the zone-boundary point k = (0.5, 0, 0.5). Here k is in the reciprocal axes of the conventional cell."]}, "run_times": {"relaxation_and_ground_state": ["The learned potential PET-MAD, first guess at the structure, which DFT may not use (5 atoms): 15 s on 4 vCPUs (AMD EPYC).", "r²SCAN+rVV10 single point, 2 runs (5 atoms): 6 s (100 k-points) and 7 s (98 k-points, spin-polarised) on 4 vCPUs (AMD EPYC).", "r²SCAN+rVV10 relaxation, 2 runs (5 atoms): 10 s (98 k-points, 7 steps) and 10 s (432 k-points, 3 steps) on 4 vCPUs (AMD EPYC).", "r²SCAN+rVV10 single point with band energies, 2 runs (5 atoms, 98 k-points): 7 s (bands at 21 k-points) and 10 s (bands at 89 k-points) on 4 vCPUs (AMD EPYC).", "r²SCAN+rVV10+SOC single point with band energies (5 atoms, 100 k-points, bands at 9 k-points): 8 s on 4 vCPUs (AMD EPYC).", "Together these used 4.9 vCPU-minutes."]}}